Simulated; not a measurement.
{"formula": "Ti5Ir4In", "space_group": "P4/mmm", "property": "orbital make-up of the electronic states", "method": {"name": "r²SCAN, with Löwdin's projections of the states", "program": "our DFT code", "known_error": "In our tests on 61 crystals, our DFT code and VASP agreed within 0.05 eV on a centre and 1 point on a share nine times in ten, but another choice of orbitals often changes a share by 10 to 60% of itself, and typically moves a centre by 0.1 eV, or by 0.3 for an early metal's d and 0.7 for a metal's p."}, "notes": ["Our DFT code projects the states on free atoms' orbitals, made orthogonal by Löwdin's method, and our own script averages over energy, so counts and shares are approximate.", "A shell's centre is the mean energy of the middle 80% of its filled states, over all its element's atoms, and its marks are the means around their 10% and 90% points. Its count includes its share of the bonds, so a formally empty shell has one too.", "Energies are from the Fermi level, and states are counted down to −12 eV, or −17 for Ti 3d, In 5s and In 5p. A shell may have gaps between its marks, so its centre is a mean and needn't be a level. Weight in a distant band can pull a mark far out, and the centre too.", "Densities of states are of both spins, and are converged to about 5%, except beside narrow peaks and in dips. Those at the Fermi level are averaged over about 0.1 eV, so beside a steep edge they take in its tail.", "The rest of the states lies in shells that aren't named, such as most elements' outer s, or in no orbital, as between the atoms. Most metals' empty p shells aren't projected on, so their neighbours' counts and shares take in part of that weight.", "These states are calculated without spin–orbit coupling, which would split In 5p and Ir 5d.", "The remaining notes are on the crystal's structure and ground state.", "r²SCAN can give a metal moments that are too large, or that the real one lacks, and can choose the wrong order."], "values": {"filled_shells": {"Ti 3d": {"electrons_per_atom": 2.8, "centre_eV": -2.55, "lower_mark_eV": -5.3, "upper_mark_eV": -0.3}, "Ir 5d": {"electrons_per_atom": 7.9, "centre_eV": -3.65, "lower_mark_eV": -5.4, "upper_mark_eV": -1.8}, "In 5s": {"electrons_per_atom": 1.1, "centre_eV": -6.34, "lower_mark_eV": -9.2, "upper_mark_eV": -2.7}, "In 5p": {"electrons_per_atom": 2.5, "centre_eV": -3.23, "lower_mark_eV": -7.4, "upper_mark_eV": -1.0}}, "states_at_the_fermi_level_per_eV_per_atom": 0.58, "mean_states_per_eV_per_atom_in_ranges_from_the_fermi_level": {"−1.5 to 0 eV": 0.57, "−0.3 to 0 eV": 0.72, "0 to 0.3 eV": 0.64, "0 to 1.5 eV": 1.18}, "shares_at_the_fermi_level_percent": {"Ti 3d": 71, "Ir 5d": 17, "In 5p": 3, "the rest": 9}, "states_at_the_fermi_level_per_eV_per_atom_of_its_element": {"Ti 3d": 0.82, "Ir 5d": 0.25, "In 5s": 0.023, "In 5p": 0.15}}, "structure": {"cell": {"a": 2.934, "c": 18.354}, "sites": [["Ti", "1a", 0, 0, 0], ["Ti", "2g", 0, 0, 0.1892], ["Ti", "2g", 0, 0, 0.3764], ["Ir", "2h", 0.5, 0.5, 0.1002], ["Ir", "2h", 0.5, 0.5, 0.2797], ["In", "1d", 0.5, 0.5, 0.5]], "relaxed_in": "r²SCAN", "starting_structure": "a calculated one from the Alexandria database"}, "ground_state": {"method": "r²SCAN", "program": "our DFT code", "energy_above_hull_meV_per_atom": 22, "magnetic_order": "ferrimagnetic", "kind_of_order_is_decided_in_this_method": false}, "notes_on_the_results": {"notes": ["Within 1.5 eV of the Fermi level the density of states, per eV and atom and averaged over about 0.1 eV, is highest (1.66) at +1.40 eV. Within 1.5 eV of the Fermi level it is lowest (0.43) at −0.60 eV."]}, "run_times": {"this_property": ["Our DFT code, r²SCAN single point with density of states (10 atoms, 432 k-points, 1,936-point k-mesh for the density of states, spin-polarised): 95 s on 16 vCPUs (AMD EPYC)."]}}